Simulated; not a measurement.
{"formula": "NaCoBr3", "space_group": "Ama2", "property": "band gap", "method": {"name": "HSE06, without phonons or spin–orbit coupling", "program": "dft", "known_error": "In our tests on 44 magnetic insulators of 3d metals, HSE06 missed the measured gap, mostly an edge of absorption, by 0.7 eV on average, and was usually too wide."}, "notes": ["Whether the gap is direct is judged in the zone of the magnetic cell, which is twice as large as the crystal's primitive cell and folds its bands.", "Excitations within a partly filled d shell can absorb light far below this gap.", "The remaining notes are on the crystal's structure and ground state.", "r²SCAN+U+rVV10 can choose the wrong magnetic order, or give one to a crystal that really has none."], "values": {"band_gap_eV": 4.01, "gap_type": "direct", "least_direct_gap_eV": 4.01, "sizes_of_the_largest_moments_within_atomic_spheres_μB": {"Co": 2.61}}, "structure": {"cell": {"a": 4.045, "b": 22.389, "c": 6.701}, "sites": [["Na", "4b", 0.25, 0.1729, 0], ["Co", "4b", 0.25, 0.3819, 0.0633], ["Br", "4b", 0.25, 0.07, 0.7001], ["Br", "4b", 0.25, 0.2839, 0.2166], ["Br", "4b", 0.25, 0.3921, 0.7112]], "relaxed_in": "r²SCAN+U+rVV10 (U = 2.3 eV on Co)", "starting_structure": "a calculated one from the Alexandria database"}, "ground_state": {"method": "r²SCAN+U+rVV10", "program": "dft", "energy_above_hull_meV_per_atom": 58, "band_gap_eV": 3.01, "magnetic_order": "antiferromagnetic"}, "run_times": {"this_property": ["HSE06 single point with band energies (20 atoms, 15 k-points, bands at 6 k-points, spin-polarised): 2.8 min on 16 vCPUs (Intel Xeon)."]}}